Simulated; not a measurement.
{"material": "amorphous Tm₂O₃ on SiGe", "family": "amorphous insulators on silicon, germanium and other cubic channels", "design": {"channel": "SiGe", "host": "Tm", "guest": null, "share": 0.4, "nitrogen": 0}, "what": "one periodic stack of amorphous Tm₂O₃ and SiGe(001), with two interfaces", "formula": "Tm46Ge44O85Si44", "method": "A stack is periodic, with two abrupt interfaces on SiGe(001), and has no native oxide, interlayer, hydrogen or fixed charge. The insulator has just enough extra anions to take the electrons of the faces' cut bonds. The channel is an unstrained, ordered cell of eight atoms, and not a random alloy. The insulator was melted and quenched between the faces by the learned potential PET-MAD, with every mass set to 25 u, under restraints that keep the channel whole, its back bonds free of anions, the anions apart and the film unpolarised. Then r²SCAN relaxed it for up to about eight steps at one k-point, with the channel's inner planes held, and lined up the two sides by the potentials at their atoms. The insulator's edges are medians over 6 cells of the glass alone, which PET-MAD quenched and r²SCAN relaxed. They are from PBE0 with 1/ε∞ of exact exchange, in one snapshot of PET-MAD's zero-point and 300 K vibrations. The channel's edges are HSE06's at r²SCAN's lattice, with the valence edge raised as spin–orbit coupling raises r²SCAN's. The code is our DFT code, but for the channel's lattice and spin–orbit shift and the glass's ε∞, which are VASP's.", "check_against_measurements": {"summary": "This method failed its check, against internal photoemission from one group on 12 channels and photoemission from seven groups on silicon. Between channels, a change in the insulator's conduction edge over the channel's valence edge was 0.68 eV off (root mean square), where 0.5 was allowed and predicting no change gives 0.70. A change of insulator was 0.69 eV off for electrons, against 0.64, and 0.87 for holes, against 0.92. Without silica, both were about twice as far off as predicting no change. Against internal photoemission, the conduction edges of insulators other than silica lay 0.5 eV too low on silicon, on average, and 0.5 eV too high on germanium. Barriers for holes were 0.7 eV too high on average, and Al₂O₃'s and HfO₂'s on silicon 0.9 to 2.3 eV too high. Nine of the alloy channels weren't compared, SiGe among them. The channel's gap, which the barrier for electrons subtracts, is unchecked, as are the density, the permittivity and the bonds.", "properties": {}}, "known_limit": "Where our DFT code holds a lanthanide's 4f shell in the core, it uses pslibrary's PAW files with an added f projector. That projector was set by agreement with VASP, so a repeat in VASP isn't wholly independent.", "caveats": ["The potential feels no long-range field, and it sets where the ions near the interface end up, and so the interface's dipole. Melting eight pairs again in r²SCAN moved their mean barriers by up to 0.7 eV, and the standard errors leave that out.", "A stack has a gap if r²SCAN gives it over 0.3 eV at its one k-point. The others are averaged in, and the mean is unsound if they are the majority.", "The learned potential treated Tm as Lu. DFT has Tm with its 4f shell in the core, so the edges leave out any 4f levels.", "By our own rule, a cell is partly crystallised if its cations' strongest Bragg peak is over half a perfect crystal's. Glassy ones have 0.15 to 0.4 of it, and some lie between.", "The hybrid's gaps of these glasses can miss those of real films by about 2 eV either way. Silica's is 9.9 eV against a measured 8.9 (Afanas'ev and Stesmans, 2000)."], "this_stack": {"electron_barrier_ev": 2.005, "hole_barrier_ev": 2.772, "r2scan_gap_at_one_k_point_ev": 0.856}, "mean_of_all_stacks": {"electron_barrier_ev": 2.409, "hole_barrier_ev": 2.367, "percent_with_a_gap": 100.0}, "partly_crystallised": false, "strongest_bragg_peak_of_the_cations": 0.324, "mean_atom_of_the_channel_faces": {"bonds_to_insulator_anions": 2.062, "bonds_to_insulator_cations": 0.0, "bonds_along_the_face": 0.0, "share_with_under_four_bonds": 0.0}, "largest_force_left_ev_angstrom": 0.16, "quench_ps": 14.4, "structure_from_learned_potential": {"lattice_angstrom": [[11.106, 0.0, 0.0], [0.0, 11.106, 0.0], [0.0, 0.0, 30.287]], "sites_fractional": [["Si", 0.01, 0.9929, 0.471], ["Ge", 0.2151, 0.23, 0.4573], ["Si", 0.0293, 0.5233, 0.4599], ["Ge", 0.2397, 0.7291, 0.4627], ["Si", 0.5328, 0.0175, 0.4601], ["Ge", 0.742, 0.2493, 0.4609], ["Si", 0.4878, 0.4936, 0.4617], ["Ge", 0.7711, 0.7838, 0.4549], ["Si", 0.1221, 0.3819, 0.4114], ["Ge", 0.3817, 0.1259, 0.4177], ["Si", 0.1208, 0.875, 0.4181], ["Ge", 0.3875, 0.6309, 0.4137], ["Si", 0.6205, 0.3819, 0.415], ["Ge", 0.8928, 0.1237, 0.4192], ["Si", 0.6268, 0.8864, 0.4092], ["Ge", 0.887, 0.6296, 0.4146], ["Si", 0.0021, 0.2524, 0.3679], ["Ge", 0.2499, 0.9994, 0.3706], ["Si", 0.007, 0.7533, 0.3677], ["Ge", 0.2536, 0.5044, 0.3674], ["Si", 0.5027, 0.2514, 0.3688], ["Ge", 0.7568, 0.0118, 0.3674], ["Si", 0.5062, 0.755, 0.3665], ["Ge", 0.7504, 0.5041, 0.3693], ["Si", 0.1223, 0.125, 0.3209], ["Ge", 0.3778, 0.375, 0.3209], ["Si", 0.1223, 0.625, 0.3209], ["Ge", 0.3778, 0.875, 0.3209], ["Si", 0.6223, 0.125, 0.3209], ["Ge", 0.8778, 0.375, 0.3209], ["Si", 0.6223, 0.625, 0.3209], ["Ge", 0.8778, 0.875, 0.3209], ["Si", 0.0027, 0.0, 0.275], ["Ge", 0.2472, 0.25, 0.275], ["Si", 0.0027, 0.5, 0.275], ["Ge", 0.2472, 0.75, 0.275], ["Si", 0.5027, 0.0, 0.275], ["Ge", 0.7472, 0.25, 0.275], ["Si", 0.5027, 0.5, 0.275], ["Ge", 0.7472, 0.75, 0.275], ["Si", 0.1223, 0.375, 0.2292], ["Ge", 0.3778, 0.125, 0.2292], ["Si", 0.1223, 0.875, 0.2292], ["Ge", 0.3778, 0.625, 0.2292], ["Si", 0.6223, 0.375, 0.2292], ["Ge", 0.8778, 0.125, 0.2292], ["Si", 0.6223, 0.875, 0.2292], ["Ge", 0.8778, 0.625, 0.2292], ["Si", 0.0027, 0.25, 0.1833], ["Ge", 0.2472, 0.0, 0.1833], ["Si", 0.0027, 0.75, 0.1833], ["Ge", 0.2472, 0.5, 0.1833], ["Si", 0.5027, 0.25, 0.1833], ["Ge", 0.7472, 0.0, 0.1833], ["Si", 0.5027, 0.75, 0.1833], ["Ge", 0.7472, 0.5, 0.1833], ["Si", 0.1223, 0.125, 0.1375], ["Ge", 0.3778, 0.375, 0.1375], ["Si", 0.1223, 0.625, 0.1375], ["Ge", 0.3778, 0.875, 0.1375], ["Si", 0.6223, 0.125, 0.1375], ["Ge", 0.8778, 0.375, 0.1375], ["Si", 0.6223, 0.625, 0.1375], ["Ge", 0.8778, 0.875, 0.1375], ["Si", 0.0007, 0.0074, 0.09], ["Ge", 0.2469, 0.246, 0.0913], ["Si", 0.0041, 0.5043, 0.0925], ["Ge", 0.2431, 0.7495, 0.0912], ["Si", 0.5051, 0.9976, 0.0912], ["Ge", 0.7439, 0.2494, 0.0883], ["Si", 0.5049, 0.4992, 0.0898], ["Ge", 0.751, 0.7427, 0.0926], ["Si", 0.1161, 0.3736, 0.0483], ["Ge", 0.3815, 0.124, 0.0455], ["Si", 0.1194, 0.8786, 0.0456], ["Ge", 0.3741, 0.6235, 0.0462], ["Si", 0.6195, 0.3747, 0.0397], ["Ge", 0.8767, 0.1285, 0.0401], ["Si", 0.6152, 0.8544, 0.0482], ["Ge", 0.893, 0.6354, 0.0454], ["Si", 0.9851, 0.2828, 0.9976], ["Ge", 0.2718, 0.9741, 0.9995], ["Si", 0.9853, 0.7841, 0.9965], ["Ge", 0.2614, 0.4763, 0.0028], ["Si", 0.476, 0.26, 0.9948], ["Ge", 0.7528, 0.9656, 0.0045], ["Si", 0.4779, 0.7542, 0.9976], ["Ge", 0.7731, 0.4996, 0.0021], ["O", 0.6816, 0.7359, 0.7864], ["O", 0.7505, 0.5733, 0.9508], ["O", 0.3686, 0.3387, 0.8786], ["Tm", 0.6395, 0.4256, 0.5595], ["Tm", 0.3137, 0.0446, 0.8121], ["Tm", 0.9784, 0.24, 0.8928], ["Tm", 0.5484, 0.2466, 0.8782], ["O", 0.1272, 0.6167, 0.4852], ["O", 0.9899, 0.6466, 0.7844], ["O", 0.0707, 0.4822, 0.6926], ["Tm", 0.11, 0.8829, 0.8906], ["Tm", 0.2374, 0.3395, 0.8202], ["O", 0.93, 0.9078, 0.7814], ["Tm", 0.4651, 0.3929, 0.7182], ["O", 0.3005, 0.5308, 0.5841], ["O", 0.2634, 0.7038, 0.7666], ["O", 0.2441, 0.7397, 0.8855], ["Tm", 0.4172, 0.6181, 0.6332], ["Tm", 0.4679, 0.2438, 0.6169], ["O", 0.4269, 0.9759, 0.6811], ["O", 0.8846, 0.8881, 0.4755], ["O", 0.9639, 0.4398, 0.892], ["O", 0.3727, 0.4103, 0.4709], ["O", 0.724, 0.8444, 0.6924], ["O", 0.5763, 0.5271, 0.7432], ["Tm", 0.6638, 0.9051, 0.6297], ["O", 0.8326, 0.4476, 0.7681], ["O", 0.5047, 0.7831, 0.5927], ["O", 0.6518, 0.3416, 0.8294], ["O", 0.484, 0.1778, 0.95], ["O", 0.0169, 0.9841, 0.5265], ["O", 0.239, 0.5224, 0.9478], ["Tm", 0.0221, 0.2902, 0.719], ["O", 0.2064, 0.2719, 0.5143], ["Tm", 0.3753, 0.9254, 0.615], ["Tm", 0.8587, 0.1421, 0.6286], ["O", 0.073, 0.239, 0.9577], ["O", 0.9678, 0.0355, 0.8787], ["Tm", 0.2756, 0.1179, 0.7095], ["Tm", 0.8353, 0.982, 0.7202], ["O", 0.6675, 0.981, 0.9546], ["O", 0.1655, 0.2497, 0.6797], ["Tm", 0.8915, 0.6383, 0.6213], ["Tm", 0.6513, 0.6868, 0.7169], ["O", 0.0529, 0.5156, 0.5933], ["Tm", 0.3661, 0.7298, 0.8349], ["O", 0.8797, 0.3795, 0.9815], ["O", 0.9158, 0.1489, 0.7488], ["O", 0.1796, 0.1539, 0.7742], ["Tm", 0.9744, 0.4644, 0.82], ["Tm", 0.7701, 0.4255, 0.9047], ["Tm", 0.105, 0.6006, 0.9023], ["O", 0.9556, 0.0032, 0.6626], ["O", 0.7885, 0.2241, 0.9081], ["O", 0.5046, 0.2913, 0.5475], ["O", 0.4021, 0.8762, 0.9813], ["Tm", 0.723, 0.3927, 0.661], ["O", 0.766, 0.5852, 0.8577], ["O", 0.8747, 0.8737, 0.9806], ["O", 0.7529, 0.2956, 0.5186], ["Tm", 0.6371, 0.1324, 0.5501], ["Tm", 0.1379, 0.1217, 0.5558], ["O", 0.2877, 0.2791, 0.5972], ["O", 0.6161, 0.0616, 0.8678], ["Tm", 0.6427, 0.7018, 0.8985], ["O", 0.3845, 0.0967, 0.8746], ["O", 0.6862, 0.2595, 0.6054], ["O", 0.4166, 0.1183, 0.7616], ["Tm", 0.0184, 0.0846, 0.8069], ["O", 0.9255, 0.2628, 0.825], ["Tm", 0.1736, 0.6703, 0.5684], ["O", 0.5806, 0.4023, 0.9196], ["Tm", 0.3387, 0.3851, 0.5395], ["Tm", 0.0931, 0.8757, 0.6495], ["Tm", 0.3708, 0.8334, 0.7256], ["O", 0.0666, 0.7441, 0.956], ["O", 0.5436, 0.4518, 0.6263], ["O", 0.2053, 0.0032, 0.6066], ["O", 0.3486, 0.4164, 0.7707], ["O", 0.6849, 0.0522, 0.7685], ["O", 0.2625, 0.7559, 0.6263], ["Tm", 0.6122, 0.919, 0.8161], ["Tm", 0.218, 0.528, 0.7404], ["O", 0.5128, 0.0586, 0.5981], ["Tm", 0.0921, 0.8111, 0.7618], ["O", 0.4272, 0.882, 0.792], ["O", 0.0126, 0.7426, 0.697], ["O", 0.1676, 0.5014, 0.8464], ["O", 0.7694, 0.012, 0.5779], ["Tm", 0.8677, 0.8648, 0.5497], ["O", 0.4256, 0.2279, 0.6834], ["O", 0.1594, 0.9291, 0.8224], ["O", 0.5016, 0.9492, 0.506], ["O", 0.6428, 0.2919, 0.7194], ["O", 0.9572, 0.4505, 0.4963], ["O", 0.712, 0.0681, 0.6697], ["O", 0.772, 0.7686, 0.6008], ["O", 0.7991, 0.4846, 0.5927], ["O", 0.5033, 0.8338, 0.8751], ["Tm", 0.7815, 0.0289, 0.9], ["O", 0.1558, 0.2018, 0.8645], ["O", 0.0155, 0.7735, 0.5901], ["O", 0.998, 0.7419, 0.8714], ["O", 0.7445, 0.8521, 0.8684], ["O", 0.2389, 0.0137, 0.9437], ["O", 0.7107, 0.7635, 0.5095], ["O", 0.9939, 0.2171, 0.5818], ["Tm", 0.5645, 0.1085, 0.7143], ["O", 0.5157, 0.6766, 0.9547], ["Tm", 0.8612, 0.754, 0.8245], ["Tm", 0.42, 0.4979, 0.913], ["Tm", 0.6383, 0.5263, 0.8078], ["Tm", 0.1862, 0.4088, 0.6373], ["O", 0.7843, 0.5777, 0.6793], ["Tm", 0.4854, 0.9817, 0.9184], ["Tm", 0.5165, 0.7606, 0.5245], ["O", 0.0977, 0.3994, 0.7724], ["O", 0.3676, 0.3574, 0.9806], ["O", 0.501, 0.5954, 0.8572], ["O", 0.3237, 0.4963, 0.6806], ["O", 0.1238, 0.1002, 0.4735], ["O", 0.1985, 0.9239, 0.7148], ["O", 0.8859, 0.3024, 0.6686], ["Tm", 0.9328, 0.576, 0.7231], ["Tm", 0.9383, 0.3871, 0.5596], ["O", 0.3065, 0.75, 0.5167], ["Tm", 0.7659, 0.258, 0.7778], ["Tm", 0.2703, 0.2018, 0.919], ["O", 0.4822, 0.719, 0.6887], ["O", 0.5381, 0.5483, 0.5101], ["O", 0.6336, 0.1212, 0.4762]]}, "structure_after_r2scan": {"lattice_angstrom": [[11.106, 0.0, 0.0], [0.0, 11.106, 0.0], [0.0, 0.0, 30.287]], "sites_fractional": [["Si", 0.0072, 0.9939, 0.4672], ["Ge", 0.2126, 0.22, 0.4531], ["Si", 0.0278, 0.5172, 0.4579], ["Ge", 0.2366, 0.7275, 0.4607], ["Si", 0.532, 0.0116, 0.457], ["Ge", 0.732, 0.2489, 0.4592], ["Si", 0.4782, 0.4896, 0.4598], ["Ge", 0.7722, 0.7846, 0.4529], ["Si", 0.1241, 0.3787, 0.4104], ["Ge", 0.3814, 0.1217, 0.4163], ["Si", 0.1167, 0.8689, 0.417], ["Ge", 0.3858, 0.6323, 0.4126], ["Si", 0.6147, 0.3806, 0.4141], ["Ge", 0.8871, 0.1293, 0.4198], ["Si", 0.6293, 0.8839, 0.407], ["Ge", 0.8848, 0.6272, 0.4143], ["Si", 0.0001, 0.2521, 0.3674], ["Ge", 0.2473, 0.9946, 0.3699], ["Si", 0.0046, 0.7493, 0.3666], ["Ge", 0.2531, 0.5033, 0.3666], ["Si", 0.5003, 0.2487, 0.3679], ["Ge", 0.758, 0.0133, 0.3665], ["Si", 0.5057, 0.7546, 0.3654], ["Ge", 0.7482, 0.5021, 0.3688], ["Si", 0.1223, 0.125, 0.3209], ["Ge", 0.3778, 0.375, 0.3209], ["Si", 0.1223, 0.625, 0.3209], ["Ge", 0.3778, 0.875, 0.3209], ["Si", 0.6223, 0.125, 0.3209], ["Ge", 0.8778, 0.375, 0.3209], ["Si", 0.6223, 0.625, 0.3209], ["Ge", 0.8778, 0.875, 0.3209], ["Si", 0.0027, 0.0, 0.275], ["Ge", 0.2472, 0.25, 0.275], ["Si", 0.0027, 0.5, 0.275], ["Ge", 0.2472, 0.75, 0.275], ["Si", 0.5027, 0.0, 0.275], ["Ge", 0.7472, 0.25, 0.275], ["Si", 0.5027, 0.5, 0.275], ["Ge", 0.7472, 0.75, 0.275], ["Si", 0.1223, 0.375, 0.2292], ["Ge", 0.3778, 0.125, 0.2292], ["Si", 0.1223, 0.875, 0.2292], ["Ge", 0.3778, 0.625, 0.2292], ["Si", 0.6223, 0.375, 0.2292], ["Ge", 0.8778, 0.125, 0.2292], ["Si", 0.6223, 0.875, 0.2292], ["Ge", 0.8778, 0.625, 0.2292], ["Si", 0.0027, 0.25, 0.1833], ["Ge", 0.2472, 0.0, 0.1833], ["Si", 0.0027, 0.75, 0.1833], ["Ge", 0.2472, 0.5, 0.1833], ["Si", 0.5027, 0.25, 0.1833], ["Ge", 0.7472, 0.0, 0.1833], ["Si", 0.5027, 0.75, 0.1833], ["Ge", 0.7472, 0.5, 0.1833], ["Si", 0.1223, 0.125, 0.1375], ["Ge", 0.3778, 0.375, 0.1375], ["Si", 0.1223, 0.625, 0.1375], ["Ge", 0.3778, 0.875, 0.1375], ["Si", 0.6223, 0.125, 0.1375], ["Ge", 0.8778, 0.375, 0.1375], ["Si", 0.6223, 0.625, 0.1375], ["Ge", 0.8778, 0.875, 0.1375], ["Si", 0.9997, 0.0073, 0.0894], ["Ge", 0.2461, 0.246, 0.0914], ["Si", 0.004, 0.5035, 0.0922], ["Ge", 0.2422, 0.7494, 0.0916], ["Si", 0.5038, 0.9975, 0.0915], ["Ge", 0.744, 0.2498, 0.0881], ["Si", 0.5046, 0.4979, 0.09], ["Ge", 0.7504, 0.7438, 0.093], ["Si", 0.1128, 0.3696, 0.0471], ["Ge", 0.3784, 0.1216, 0.045], ["Si", 0.1156, 0.8746, 0.0449], ["Ge", 0.3715, 0.6201, 0.0471], ["Si", 0.6173, 0.3723, 0.0386], ["Ge", 0.8733, 0.1279, 0.0386], ["Si", 0.6127, 0.8534, 0.0488], ["Ge", 0.8912, 0.6357, 0.0453], ["Si", 0.9819, 0.2806, 0.995], ["Ge", 0.2689, 0.9703, 0.0004], ["Si", 0.9787, 0.7839, 0.9951], ["Ge", 0.2594, 0.4731, 0.0037], ["Si", 0.4704, 0.2568, 0.9939], ["Ge", 0.7461, 0.9644, 0.0044], ["Si", 0.4753, 0.7506, 0.9994], ["Ge", 0.771, 0.5004, 0.0025], ["O", 0.6613, 0.7221, 0.7859], ["O", 0.7535, 0.5763, 0.951], ["O", 0.3752, 0.3233, 0.8792], ["Tm", 0.6194, 0.4219, 0.5607], ["Tm", 0.2883, 0.0403, 0.8079], ["Tm", 0.9751, 0.2297, 0.8873], ["Tm", 0.5615, 0.2409, 0.8797], ["O", 0.1251, 0.6121, 0.4829], ["O", 0.9663, 0.6311, 0.7801], ["O", 0.0627, 0.4712, 0.6947], ["Tm", 0.0923, 0.8811, 0.8883], ["Tm", 0.243, 0.3613, 0.8255], ["O", 0.9105, 0.8924, 0.7787], ["Tm", 0.4519, 0.3828, 0.7127], ["O", 0.2822, 0.5192, 0.5817], ["O", 0.2453, 0.6975, 0.7673], ["O", 0.2344, 0.7573, 0.8896], ["Tm", 0.3951, 0.6091, 0.6324], ["Tm", 0.4493, 0.2348, 0.6157], ["O", 0.4501, 0.9331, 0.6705], ["O", 0.8811, 0.8927, 0.4746], ["O", 0.9786, 0.4331, 0.8844], ["O", 0.361, 0.4088, 0.4687], ["O", 0.7068, 0.8244, 0.6879], ["O", 0.5872, 0.4969, 0.7395], ["Tm", 0.6432, 0.8979, 0.6278], ["O", 0.8413, 0.4059, 0.7537], ["O", 0.493, 0.7648, 0.5908], ["O", 0.6295, 0.3215, 0.8207], ["O", 0.4805, 0.1762, 0.9487], ["O", 0.0229, 0.9991, 0.5223], ["O", 0.2318, 0.5248, 0.95], ["Tm", 0.0059, 0.2836, 0.7241], ["O", 0.1979, 0.2447, 0.5113], ["Tm", 0.3641, 0.9107, 0.6096], ["Tm", 0.8441, 0.1371, 0.6293], ["O", 0.0642, 0.2335, 0.954], ["O", 0.9569, 0.0324, 0.8758], ["Tm", 0.2348, 0.0983, 0.6979], ["Tm", 0.8181, 0.9606, 0.7162], ["O", 0.6581, 0.9768, 0.955], ["O", 0.1311, 0.2426, 0.6752], ["Tm", 0.8689, 0.6389, 0.6175], ["Tm", 0.6283, 0.6733, 0.7164], ["O", 0.0317, 0.5123, 0.5918], ["Tm", 0.3457, 0.7149, 0.8379], ["O", 0.8786, 0.3805, 0.9782], ["O", 0.8921, 0.1301, 0.7436], ["O", 0.1481, 0.1391, 0.7636], ["Tm", 0.9362, 0.4489, 0.8141], ["Tm", 0.7791, 0.4251, 0.9078], ["Tm", 0.1074, 0.6027, 0.9012], ["O", 0.9395, 0.9876, 0.6587], ["O", 0.7782, 0.2226, 0.9044], ["O", 0.4864, 0.2868, 0.5464], ["O", 0.397, 0.8703, 0.9828], ["Tm", 0.7086, 0.3849, 0.6634], ["O", 0.7661, 0.557, 0.8502], ["O", 0.8702, 0.8764, 0.9796], ["O", 0.741, 0.2959, 0.5169], ["Tm", 0.6249, 0.1296, 0.5481], ["Tm", 0.1347, 0.1281, 0.5661], ["O", 0.2659, 0.2672, 0.5946], ["O", 0.6087, 0.0502, 0.8674], ["Tm", 0.6311, 0.6894, 0.8992], ["O", 0.3709, 0.0775, 0.8717], ["O", 0.672, 0.2552, 0.6038], ["O", 0.3757, 0.0441, 0.746], ["Tm", 0.9955, 0.0699, 0.8009], ["O", 0.9086, 0.2482, 0.8201], ["Tm", 0.1563, 0.6579, 0.5637], ["O", 0.5875, 0.4133, 0.9126], ["Tm", 0.3192, 0.3743, 0.5365], ["Tm", 0.0796, 0.8596, 0.6473], ["Tm", 0.3606, 0.8384, 0.728], ["O", 0.0499, 0.7425, 0.9521], ["O", 0.523, 0.439, 0.6285], ["O", 0.2002, 0.0095, 0.6195], ["O", 0.3467, 0.4097, 0.7692], ["O", 0.6586, 0.0353, 0.765], ["O", 0.2455, 0.7471, 0.6197], ["Tm", 0.594, 0.9039, 0.8173], ["Tm", 0.2107, 0.5229, 0.7387], ["O", 0.4937, 0.0538, 0.5927], ["Tm", 0.0763, 0.7971, 0.7597], ["O", 0.4104, 0.8668, 0.7974], ["O", 0.9936, 0.7335, 0.6933], ["O", 0.2486, 0.5311, 0.8577], ["O", 0.7583, 0.0145, 0.5759], ["Tm", 0.8615, 0.8718, 0.5479], ["O", 0.398, 0.2092, 0.6821], ["O", 0.1392, 0.9249, 0.818], ["O", 0.5018, 0.9401, 0.5024], ["O", 0.6187, 0.2678, 0.7138], ["O", 0.96, 0.4435, 0.4953], ["O", 0.6976, 0.054, 0.6677], ["O", 0.7571, 0.7712, 0.5946], ["O", 0.7796, 0.4845, 0.5897], ["O", 0.4979, 0.8219, 0.8778], ["Tm", 0.7717, 0.0165, 0.8996], ["O", 0.1564, 0.2036, 0.8592], ["O", 0.0029, 0.77, 0.5854], ["O", 0.9964, 0.7321, 0.8648], ["O", 0.7372, 0.8376, 0.8686], ["O", 0.2406, 0.0102, 0.9445], ["O", 0.7092, 0.7609, 0.5063], ["O", 0.9826, 0.2202, 0.584], ["Tm", 0.5407, 0.0849, 0.7093], ["O", 0.5142, 0.6739, 0.9565], ["Tm", 0.8457, 0.7401, 0.8221], ["Tm", 0.4053, 0.4905, 0.9104], ["Tm", 0.6104, 0.5099, 0.8085], ["Tm", 0.1588, 0.3998, 0.6359], ["O", 0.7648, 0.5733, 0.6751], ["Tm", 0.4699, 0.9707, 0.9183], ["Tm", 0.5148, 0.7505, 0.5225], ["O", 0.0985, 0.4071, 0.7807], ["O", 0.3656, 0.3569, 0.9789], ["O", 0.4951, 0.5922, 0.8575], ["O", 0.3033, 0.4797, 0.6772], ["O", 0.1238, 0.0872, 0.4534], ["O", 0.1822, 0.9004, 0.7099], ["O", 0.8718, 0.2967, 0.6683], ["Tm", 0.9161, 0.5655, 0.7174], ["Tm", 0.9153, 0.3817, 0.5574], ["O", 0.3018, 0.7467, 0.5148], ["Tm", 0.7406, 0.2347, 0.7707], ["Tm", 0.2686, 0.1906, 0.916], ["O", 0.4491, 0.6893, 0.6946], ["O", 0.5293, 0.5439, 0.508], ["O", 0.6297, 0.1174, 0.4738]]}, "definitions": "The barrier for holes is the channel's valence edge less the insulator's, and that for electrons is the insulator's conduction edge less the channel's. By our own rule, the glass's valence edge passes over one filled level for every 20 anions, which in oxides usually puts it 0.2 to 0.7 eV under the highest, and with nitrogen can put it further. Its conduction edge passes over up to as many empty levels that are spread over fewer than ten atoms.", "run_times": ["r²SCAN and HSE06 on the channel's crystal in our DFT code (8 atoms): 40 s on 16 vCPUs (AMD EPYC).", "melt, quench and vibrations of the glass with PET-MAD, 6 runs (100 atoms): 1,040 to 2,305 s each on 4 vCPUs (AMD EPYC, Intel Xeon).", "r²SCAN relaxation of the glass in our DFT code, 6 runs (100 atoms): 101 to 878 s each on 16 vCPUs (AMD EPYC, Intel Xeon).", "levels of the glass in our DFT code, once with HSE06 and twice with dielectric-dependent PBE0, 6 runs (100 atoms): 205 to 472 s each on 16 vCPUs (AMD EPYC, Intel Xeon).", "melt and quench of the insulator on the channel with PET-MAD, 10 runs (219 atoms): 577 to 1,211 s each on 16 vCPUs (AMD EPYC, Intel Xeon).", "r²SCAN relaxation of the stack in our DFT code, 10 runs (219 atoms): 234 to 566 s each on 16 vCPUs (Intel Xeon)."]}